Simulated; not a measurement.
{"subject": "Diffusion of one Ag adatom on Ta(110) under 3% of biaxial compression", "series": ["Adatoms on Ta(110) under 3% of biaxial compression, in which the adatom changes", "Ag adatoms on Ta(110), under strain, in which the biaxial strain changes"], "substrate": "The cell has Ta₆₄ and one adatom, in 11.07 × 11.07 Å at 109°, and is 22.5 Å high. It was cut from the bcc crystal (a = 3.294 Å in r²SCAN+rVV10), with close-packed rows along x, and its lowest 32 atoms are held. The clean slab was relaxed in each semilocal method, also from one random shake, which found nothing lower by over 0.02 eV. No other reconstruction was tried, whatever the real face does.", "method": {"r²SCAN+rVV10": "Plane-wave PAW in the DFT code, with a cutoff of 450 eV (the middle of a smooth one), 3 × 3 k-points centred on Γ, Gaussian smearing of 0.15 eV extrapolated to zero, and a dipole correction. Sites and saddles were run without spin, unless a test of each found a lower magnetic state. Each site and saddle is converged to 0.03 eV/Å on DFT's own forces, and each saddle's DFT curvature along its path is negative or nearly zero, unless a doubt says otherwise. Forces had an SCF tolerance of 1e-6 eV an atom, which is looser than the default. Each energy had the default, and the program's search for lower electronic states.", "PBEsol": "Converged in the same way at its own lattice constant (-0.4%), with a cutoff of 420 eV. Its points began at r²SCAN+rVV10's, and it had no search of its own for other sites or paths.", "RPBE": "Converged in the same way at its own lattice constant (+1.4%), with a cutoff of 420 eV. Its points began at r²SCAN+rVV10's, and it had no search of its own for other sites or paths.", "search": "The learned potential PET-MAD-S v1.6.0 and then PET-OMAD-S v1.0.0, corrected to this case's 10 r²SCAN+rVV10 points, proposed the structures. From 6 unlike places it found 1 site and traced 2 paths between sites, and 2 exchanges with one surface atom, of which DFT followed the lowest if it came within about 0.6 eV of the hops. Every energy here is DFT's, but which sites a saddle joins, and the stability of each point in other directions, rest on that corrected potential. An exchange that DFT didn't follow can still end far below the adatom's lowest site.", "left_out": "The energies have no zero-point or thermal part, and no spin–orbit coupling. The cell is neutral, and the surface has no defects but those named."}, "known_errors": ["No measurement on a strained, capped, alloyed or partly covered metal was compared. Against 87 measured barriers on flat faces, mostly of metals, r²SCAN+rVV10's median error is 26% (0.08 eV), more often too high than too low, which misses our mark of 20%. Between cases that share an adatom or a substrate and differ by over 0.1 eV, it has the right order in 169 of 186 pairs, with a mean error of 47% of the mean difference. The measurements have errors too, and those of different laboratories sometimes differ severalfold. On the 67 that all three have, the median errors are 25% in r²SCAN+rVV10, 26% in PBEsol and 19% in RPBE.", "Against 26 measured adsorption energies of metal atoms, nearly all on metals, r²SCAN+rVV10's median error is 26% (0.53 eV; always guessing the measured median gives 15%), and it binds too strongly in 21. That misses our mark of 10%.", "A harder search from other starts, begun on another potential, was made for 24 random cases of this sort. It changed none of 31 barriers by over 0.03 eV, and 2 more had a value in only one of the searches. Rearranged structures are only met by chance, and it met one over 0.1 eV below the usual search's lowest in 1 of those cases. In one its lowest site was 1.6 eV (20%) higher.", "In 15 random cases on flat metals, two more layers with a finer k-mesh and more vacuum changed barriers by a mean of 0.01 eV (2% of their mean size) and at most 0.03 eV, and adsorption energies by a mean of 0.04 eV (1% or less of their mean size) and at most 0.14 eV. In 1 case the larger cell gave no barrier. In one more the two cells' lowest sites were unlike structures, 2.8 eV apart.", "In 11 random cases on flat metals, a wider cell changed barriers by a mean of 0.01 eV (3% of their mean size) and at most 0.07 eV, and adsorption energies by a mean of 0.04 eV (1% of their mean size) and at most 0.11 eV. In one more the two cells' lowest sites were unlike structures, 1.1 eV apart."], "meanings": "An adsorption energy is from the clean slab and the free atom, and is negative where the atom binds. A barrier for hopping is the highest saddle on the lowest route that was found from the adatom's lowest site to a copy of it, less that site's energy. A structure counts as rearranged, and not as a site, if an atom of the slab has left its place, or if the adatom lies over 2 Å below where it would touch the slab from above (by covalent radii).", "energies_eV": {"barrier for hopping, in the easiest direction": {"r²SCAN+rVV10": 0.27, "PBEsol": 0.273, "RPBE": 0.221}, "adsorption energy": {"r²SCAN+rVV10": -3.513, "PBEsol": -3.386, "RPBE": -2.641}}, "agreement_between_methods": ["The barrier for hopping spans 0.052 eV among these 3 methods, or 20% of their mean size.", "The adsorption energy spans 0.872 eV among these 3 methods, or 27% of their mean size.", "They agree on the sign of each energy that more than one of them gives."], "rates_per_second": {"about": "At 25, 100, 250 and 400 °C, for crossing one copy of that saddle from the site that its barrier counts from, by transition-state theory with no tunnelling or recrossing. Every method takes r²SCAN+rVV10's prefactors, which treat the adatom alone, on a held slab, as a quantum harmonic oscillator. The prefactors haven't been checked against measurements, and an error of 0.1 eV in a barrier changes a rate 49-fold at 25 °C and 5.6-fold at 400 °C.", "hopping, in the easiest direction": {"prefactor": "1.1e12, 1.1e12, 1.1e12, 1.1e12 (from vibrations of 1.0, 2.3 and 3.9 THz at the site, and 2.1 and 4.0 THz across the saddle)", "r²SCAN+rVV10": "3.0e7, 2.5e8, 2.7e9, 1.0e10", "PBEsol": "2.7e7, 2.2e8, 2.6e9, 9.9e9", "RPBE": "2.0e8, 1.1e9, 8.1e9, 2.4e10", "fastest_over_slowest": "7.6, 5, 3.2, 2.5"}}, "routes_in_r²SCAN+rVV10": {"barrier for hopping, in the easiest direction": "Routes of this height span the whole plane. On the corrected potential one of them has 1 move, of 2.8 Å, and advances by (-2.8, 0.0) Å."}, "sites_and_saddles_in_r²SCAN+rVV10": {"lowest site": {"place": "a long bridge (the lattice's own site)", "nearest_neighbours_A": "2 Ta at 2.75, 2 Ta at 3.09", "height_over_the_clean_slab's_outermost_atom_A": 2.18, "most_displaced_atom_of_the_slab": "Ta, by 0.08 Å", "adatom's_Bader_charge_e": -0.38, "adatom's_Hirshfeld_moment_muB": 0.0, "change_in_the_work_function_eV": -0.37, "atoms_around_the_adatom_A": "Ag 0.00 0.00 0.00; Ta 0.97 1.37 -2.18; Ta -0.97 -1.37 -2.18; Ta -1.81 1.28 -2.14; Ta 1.82 -1.29 -2.14; Ta -3.70 -1.30 -2.17; Ta 0.00 3.92 -2.17; Ta 0.01 -3.92 -2.17; Ta 3.70 1.30 -2.17; Ta 0.00 0.00 -4.52"}, "saddle of the hop": {"energy_over_the_lowest_site_eV": 0.27, "place": "a short bridge", "nearest_neighbours_A": "2 Ta at 2.72", "height_over_the_clean_slab's_outermost_atom_A": 2.28, "most_displaced_atom_of_the_slab": "Ta, by 0.07 Å", "adatom's_Bader_charge_e": -0.33, "adatom's_Hirshfeld_moment_muB": 0.0, "change_in_the_work_function_eV": -0.39, "adatom's_rough_share_of_the_motion_along_the_path": 0.98, "atoms_around_the_adatom_A": "Ag 0.00 0.00 0.00; Ta 0.47 -1.35 -2.31; Ta -0.47 1.35 -2.31; Ta -2.28 -1.30 -2.21; Ta 2.29 1.30 -2.21; Ta 3.24 -1.31 -2.25; Ta -3.24 1.31 -2.25"}}, "clean_surface": {"work_function_eV": {"r²SCAN+rVV10": 5.13, "PBEsol": 4.97, "RPBE": 4.76}, "top_layer's_d_band_centre_from_the_Fermi_level_eV": {"r²SCAN+rVV10": {"Ta": 1.27}}}, "free_atom": {"moment_muB": {"r²SCAN+rVV10": 1.0, "PBEsol": 1.0, "RPBE": 1.0}}, "run_times": ["r²SCAN+rVV10 relaxation of a bulk metal in the DFT code (1 atoms): 12 s on 8 vCPUs (AMD EPYC).", "r²SCAN+rVV10 relaxation of a clean slab (64 atoms): 727 s on 16 vCPUs (AMD EPYC).", "search for sites and paths on the learned potential PET-MAD-S v1.6.0 (65 atoms): 81 s on 8 vCPUs (Intel Xeon).", "r²SCAN+rVV10 single points that steer the search in the DFT code, 2 runs (65 atoms): 22 to 33 s each on one H100.", "search for sites and paths on the learned potential PET-OMAD-S v1.0.0, corrected to the DFT points so far, 2 runs (65 atoms): 98 to 160 s each on 8 vCPUs (AMD EPYC, Intel Xeon).", "r²SCAN+rVV10 points that settle a minimum, and its search for lower states, in the DFT code (65 atoms): 56 s on one H100.", "r²SCAN+rVV10 points that settle a saddle, and its search for lower states, in the DFT code (65 atoms): 70 s on one H100.", "r²SCAN+rVV10 single point of a clean slab, with the search for lower states, in the DFT code (64 atoms): 2,600 s on 16 vCPUs (Intel Xeon).", "r²SCAN+rVV10 states of a free atom in the DFT code (1 atoms): 28 s on 8 vCPUs (AMD EPYC).", "r²SCAN+rVV10 single points for the adatom's vibrations in the DFT code, 2 runs (65 atoms): 27 to 32 s each on one H100.", "PBEsol relaxation of a bulk metal in the DFT code (1 atoms): 8 s on 8 vCPUs (AMD EPYC).", "PBEsol relaxation of a clean slab, 2 runs (64 atoms): 57 to 420 s each on 16 vCPUs (AMD EPYC, AMD EPYC 9755).", "PBEsol single point of a clean slab, with the search for lower states, in the DFT code (64 atoms): 898 s on 16 vCPUs (AMD EPYC 9755).", "PBEsol states of a free atom in the DFT code (1 atoms): 9 s on 8 vCPUs (AMD EPYC).", "PBEsol points that settle a minimum, and its search for lower states, in the DFT code (65 atoms): 28 s on one H100.", "PBEsol points that settle a saddle, and its search for lower states, in the DFT code (65 atoms): 35 s on one H100.", "RPBE relaxation of a bulk metal in the DFT code (1 atoms): 9 s on 8 vCPUs (AMD EPYC).", "RPBE relaxation of a clean slab, 2 runs (64 atoms): 37 to 647 s each on 16 vCPUs (AMD EPYC, Intel Xeon).", "RPBE single point of a clean slab, with the search for lower states, in the DFT code (64 atoms): 1,625 s on 16 vCPUs (Intel Xeon).", "RPBE states of a free atom in the DFT code (1 atoms): 10 s on 8 vCPUs (AMD EPYC).", "RPBE points that settle a minimum, and its search for lower states, in the DFT code (65 atoms): 37 s on one H100.", "RPBE points that settle a saddle, and its search for lower states, in the DFT code (65 atoms): 39 s on one H100."]}